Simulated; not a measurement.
{"formula": "Mg2Ru5SiP2", "space_group": "P4/mbm", "property": "Bader charges", "method": {"name": "r²SCAN, with Bader's analysis of the density", "program": "our DFT code", "known_error": "In our tests on over 100 crystals, our DFT code's and VASP's mean charges of an element differed by 0.01 e in the median, and by about 0.3 e at most, in perchlorates, where our DFT code's match a calculation with all the electrons."}, "notes": ["Sites are numbered by element in the order of the structure's list, and are given only where an element's atoms differ by 0.05 e or more.", "A Bader charge is not an oxidation state: in a salt it's usually smaller, and in an alloy it also counts how the atoms share the space.", "Our own script averages the atoms' charges, and gives any maximum of the density on a bond between two like atoms of a non-metal or metalloid to those atoms.", "Electrons between the atoms, as in an electride, count as an atom's unless the density has a maximum there."], "values": {"mean_charges_e": {"Mg": 1.64, "Ru": -0.58, "Si": 0.36, "P": -0.38}, "charges_of_unlike_sites_e": {"Ru1": -0.64, "Ru2": -0.56}, "mean_basin_volumes_Å3": {"Mg": 5.5, "Ru": 18.2, "Si": 12.1, "P": 12.7}}, "structure": {"cell": {"a": 9.63, "c": 3.005}, "sites": [["Mg", "4g", 0.1716, 0.6716, 0], ["Ru", "2c", 0, 0.5, 0.5], ["Ru", "8j", 0.0731, 0.2008, 0.5], ["Si", "2a", 0, 0, 0], ["P", "4g", 0.3683, 0.8683, 0]], "relaxed_in": "r²SCAN", "starting_structure": "a calculated one from the Alexandria database"}, "ground_state": {"method": "r²SCAN", "program": "our DFT code", "energy_above_hull_meV_per_atom": 7, "magnetic_order": "none"}, "run_times": {"this_property": ["Our DFT code, r²SCAN single point with Bader charges (20 atoms, 324 k-points): 15 s on 16 vCPUs (AMD EPYC)."]}}